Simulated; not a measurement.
{"film": "amorphous GeSe", "guest": "Cr", "charge": "+1", "method": "Plane-wave PAW DFT in our DFT code, at Γ, in fixed periodic cells with one added atom of the guest. Many starts were proposed by a learned potential, and r²SCAN found every structure here, with a cutoff of 330 eV, coarse grids and a held total spin. Energies are single points at those structures, with a free spin and the program's search for lower electronic states, in r²SCAN, r²SCAN+rVV10 and PBEsol at 570 eV, and in HSE06 and DD-PBE0 at 510 eV. (The cutoffs are smooth, and the program's warnings quote their upper ends, 10% higher.) Another method may prefer another site, spin or path than r²SCAN's. DD-PBE0 is PBE0 with 1/ε∞ of exact exchange, here 0.11. A full shell with a wide gap was tested for a magnetic state only in r²SCAN. There is no spin–orbit coupling, and no thermal or zero-point term. A cell's highest filled and lowest empty Kohn–Sham levels are given where they lie at the guest, shifted for its images, which can put them outside the gap.", "cells": "The film is modelled by 6 periodic cells, with no surface, which were chosen from 10 for a low energy and a wide gap. First a learned NEP potential quenched them from the melt at a median rate of about 0.5 K/ps under 0.3 GPa, and the learned PET-MAD-S 1.6 annealed those. r²SCAN, in an earlier build of our DFT code, then aged each by keeping whichever of over 100 local disturbances lowered it, and r²SCAN+rVV10 relaxed it to zero stress. This record uses 2 of them.", "check_against_measurements": "This film and charge haven't been checked. In the method's main check, which it missed, singly charged ions' barriers in SiO₂ and As₂Se₃ were about a quarter too low. Six looser comparisons were from 56% too low to 31% too high, and four disputed or doubtful measurements were missed by factors of 2 to 9.", "known_errors": "Cells' barriers scatter by a median 21% of their mean. A missed chain leaves a barrier too high, and a missed site too low. Searched twice as hard from another seed, 11 barriers under 2.8 eV moved by a mean of 7% (37% at worst). Higher ones are usually too high: 11 moved by a mean of 12% (39% at worst), mostly downwards. The RPA, at r²SCAN's structures, differed from 113 full shells' barriers by a mean of 4%, and VASP's r²SCAN from 14 barriers by 1%. In cells four times as large, 9 barriers at charge +1 moved by a mean of 1.4%, and 3 other saddles weren't found again. Real films have rarer and deeper traps, and other defects, than a few small cells do.", "film_alone": {"atoms_in_a_cell": {"Ge": 52, "Se": 52}, "density_g_per_cm3": 4.72, "r²SCAN_permittivity_at_Γ_as_a_median_of_three_cells": {"static": 15.19, "optical": 8.98}, "gap_at_Γ_eV": {"r²SCAN": 0.98, "r²SCAN+rVV10": 0.97, "PBEsol": 0.78, "HSE06": 1.33, "DD-PBE0": 1.3}}, "definitions": "A cell's barrier is the highest top on the lowest chain of hops found that takes the guest from its lowest site to a site at least 10 Å away, and counts from the lowest site. The search, in r²SCAN, pulled the guest from the low sites in many directions, ran elastic bands between some of them, converged the saddles that mattered, and relaxed to both sides of each. The other methods were run only at the first site and r²SCAN's one or two highest tops, so they can miss their own highest. It's that atom's own barrier, with no field and no other defect. The charge is the whole cell's, and the barrier has no correction for its images. The film's strain energy is that of its atoms as they stand, with the guest taken away, over the untouched film. Its lasting change compares the last site with the first, each emptied and relaxed. Two of the film's atoms count as bonded up to 0.33 Å over their covalent radii's sum, unless both are Si, Ge, B or P and they share two or more N, O or C neighbours. A bond is listed as broken or made only if their distance also changes by over 0.5 Å, and a metal's contacts with metals, Si or Ge aren't listed.", "this_charge's_mean_energy_over_the_stablest_at_mid-gap_eV": {"r²SCAN": 0.0, "HSE06": 0.19}, "mean_barrier_eV": {"r²SCAN": 1.91, "r²SCAN+rVV10": 1.9, "PBEsol": 1.92, "HSE06": 1.86, "DD-PBE0": 1.83}, "methods_spread_percent_of_r²SCAN's": 5, "methods_agree_on_the_cells'_order": true, "rates": {"about": "log₁₀ of the rate a second of such a move, from each method's mean barrier, with an assumed prefactor of 10¹³ a second, no field, and the film and the charge unchanged. An error of 0.2 eV is 1.5 powers of ten at 400 °C.", "100 °C": {"r²SCAN": -12.8, "r²SCAN+rVV10": -12.7, "PBEsol": -12.9, "HSE06": -12.1, "DD-PBE0": -11.7, "r²SCAN's_slowest_and_fastest_cells": [-15.6, -10.0]}, "400 °C": {"r²SCAN": -1.3, "r²SCAN+rVV10": -1.2, "PBEsol": -1.4, "HSE06": -0.9, "DD-PBE0": -0.7, "r²SCAN's_slowest_and_fastest_cells": [-2.8, 0.2]}}, "by_cell": {"cell 1": {"search": "168 pulls and 5 bands met 142 sites and 21 converged saddles, in 10,696 force calls, of which the last 3,879 gained little or nothing.", "barrier_eV": {"r²SCAN": 2.12, "r²SCAN+rVV10": 2.11, "PBEsol": 1.95, "HSE06": 2.1, "DD-PBE0": 2.01, "r²SCAN in VASP 6.6.1": 2.1}, "r²SCAN": {"lowest_site": {"film's_bonds_changed": {"broken": {"Ge–Se": 12, "Ge–Ge": 2}, "made": {"Ge–Ge": 1, "Ge–Se": 11}}, "neighbours_Å": "Se 2.50, Ge 2.50, Se 2.52, Se 2.55, Se 2.58, Ge 2.60", "guest's_Bader_charge_e": 1.1, "cell's_moment_μB": 3.0, "guest's_Hirshfeld_moment_μB": 2.95, "film's_strain_energy_eV": 2.15, "atoms_within_3.6_Å_of_the_guest_xyz": "Se -1.59 1.90 -0.34; Ge 0.67 -2.10 1.18; Se 0.61 -0.71 -2.35; Se 2.39 0.90 0.16; Se -2.20 -1.36 -0.05; Ge 0.04 1.10 2.35; Ge 2.50 0.67 -2.21; Ge -3.28 0.43 -1.25"}, "highest_top": {"distance_from_the_lowest_site_Å": 3.9, "film's_bonds_changed_since_then": {"broken": {"Ge–Se": 2}, "made": {"Ge–Se": 3}}, "neighbours_Å": "Se 2.42, Se 2.60, Se 2.68, Se 2.92, Ge 2.98, Ge 2.99, Ge 3.12", "guest's_Bader_charge_e": 1.03, "cell's_moment_μB": 5.0, "guest's_Hirshfeld_moment_μB": 3.83, "film's_strain_energy_eV": 1.62, "atoms_within_3.6_Å_of_the_guest_xyz": "Se -1.62 -1.65 0.74; Se 1.88 -1.37 -1.15; Se 0.12 1.43 -2.27; Se 0.11 0.81 2.81; Ge 2.86 0.78 -0.31; Ge -2.54 1.57 -0.11; Ge -2.21 0.33 2.18"}, "hops": [{"top_eV": 2.11, "neighbours_at_the_top_Å": "Se 2.45, Se 2.53, Ge 2.54, Ge 2.69, Se 2.83", "next_site_eV": 1.42, "neighbours_there_Å": "Se 2.42, Se 2.48, Ge 2.62, Ge 2.62, Se 2.77", "guest_moves_Å": 2.7, "film's_largest_move_Å": 1.5}, {"top_eV": 2.12, "neighbours_at_the_top_Å": "Se 2.42, Se 2.60, Se 2.68, Se 2.92, Ge 2.98, Ge 2.99, Ge 3.12", "next_site_eV": 0.99, "neighbours_there_Å": "Se 2.48, Se 2.53, Se 2.53, Se 2.59, Ge 3.09, Ge 3.09", "guest_moves_Å": 3.1, "film's_largest_move_Å": 1.0}, {"top_eV": 1.45, "neighbours_at_the_top_Å": "Se 2.50, Se 2.53, Ge 2.72, Ge 2.74, Se 2.89, Se 3.01, Ge 3.14, Se 3.15", "next_site_eV": 1.2, "neighbours_there_Å": "Ge 2.45, Se 2.54, Se 2.58, Se 2.62, Se 2.63, Ge 2.64", "guest_moves_Å": 2.0, "film's_largest_move_Å": 1.1, "lesser_sites_passed": 1}, {"top_eV": 1.75, "neighbours_at_the_top_Å": "Se 2.51, Ge 2.52, Se 2.54, Ge 2.63", "next_site_eV": 1.49, "neighbours_there_Å": "Se 2.58, Ge 2.60, Se 2.61, Se 2.66, Ge 2.72, Se 2.85", "guest_moves_Å": 2.1, "film's_largest_move_Å": 0.6}, {"top_eV": 1.85, "neighbours_at_the_top_Å": "Se 2.55, Se 2.55, Se 2.62, Ge 2.76", "next_site_eV": 1.47, "neighbours_there_Å": "Se 2.51, Se 2.53, Se 2.61, Se 2.62", "guest_moves_Å": 2.0, "film's_largest_move_Å": 0.9, "lesser_sites_passed": 1}, {"top_eV": 1.82, "neighbours_at_the_top_Å": "Se 2.52, Se 2.56, Se 2.58", "next_site_eV": 1.42, "neighbours_there_Å": "Se 2.55, Se 2.55, Se 2.59, Se 2.68, Ge 3.00", "guest_moves_Å": 2.7, "film's_largest_move_Å": 1.4, "lesser_sites_passed": 2}], "film's_bonds_changed_at_the_end": {"broken": {"Ge–Se": 5}, "made": {"Ge–Se": 4}}, "lasting_change_in_the_film_eV": -0.26}}, "cell 2": {"search": "138 pulls and 2 bands met 121 sites and 16 converged saddles, in 6,491 force calls, of which the last 3,946 gained little or nothing.", "barrier_eV": {"r²SCAN": 1.7, "r²SCAN+rVV10": 1.69, "PBEsol": 1.9, "HSE06": 1.63, "DD-PBE0": 1.66}, "r²SCAN": {"lowest_site": {"film's_bonds_changed": {"broken": {"Ge–Se": 2}, "made": {"Ge–Se": 1}}, "neighbours_Å": "Se 2.43, Se 2.48, Ge 2.52, Ge 2.53, Se 2.59, Se 2.63, Ge 3.19", "guest's_Bader_charge_e": 1.09, "cell's_moment_μB": 3.0, "guest's_Hirshfeld_moment_μB": 2.97, "film's_strain_energy_eV": 2.1, "atoms_within_3.6_Å_of_the_guest_xyz": "Se -0.91 1.82 1.33; Se -0.15 1.27 -2.12; Ge -2.32 -0.78 -0.60; Ge -0.27 -0.24 2.51; Se 2.38 0.83 0.60; Se 0.96 -2.32 -0.77; Ge 2.86 -0.83 -1.14; Ge 1.99 0.69 -2.91"}, "highest_top": {"distance_from_the_lowest_site_Å": 9.4, "film's_bonds_changed_since_then": {"broken": {"Ge–Se": 3, "Ge–Ge": 1}, "made": {"Ge–Se": 5}}, "neighbours_Å": "Ge 2.52, Ge 2.53, Se 2.55, Se 2.86", "guest's_Bader_charge_e": 0.87, "cell's_moment_μB": 5.0, "guest's_Hirshfeld_moment_μB": 4.05, "film's_strain_energy_eV": 1.03, "atoms_within_3.6_Å_of_the_guest_xyz": "Ge -1.28 -2.07 -0.63; Ge 1.23 -0.65 -2.12; Se 1.62 1.15 1.59; Se -2.58 0.73 1.00; Ge -0.09 3.05 1.85"}, "hops": [{"top_eV": 1.36, "neighbours_at_the_top_Å": "Se 2.35, Se 2.44, Ge 2.59, Se 2.60", "next_site_eV": 0.53, "neighbours_there_Å": "Se 2.49, Se 2.50, Se 2.54, Se 2.70, Se 3.17", "guest_moves_Å": 2.8, "film's_largest_move_Å": 1.0, "lesser_sites_passed": 2}, {"top_eV": 0.88, "neighbours_at_the_top_Å": "Se 2.54, Se 2.57, Se 2.61, Ge 2.77, Se 3.12", "next_site_eV": 0.73, "neighbours_there_Å": "Se 2.59, Se 2.64, Ge 2.65, Se 2.69, Se 2.73, Ge 2.94", "guest_moves_Å": 1.7, "film's_largest_move_Å": 0.7, "lesser_sites_passed": 1}, {"top_eV": 1.6, "neighbours_at_the_top_Å": "Se 2.50, Se 2.51, Se 2.61, Ge 2.67, Se 3.19", "next_site_eV": 0.92, "neighbours_there_Å": "Se 2.51, Se 2.51, Se 2.58, Se 2.69, Ge 3.15", "guest_moves_Å": 4.3, "film's_largest_move_Å": 1.2, "lesser_sites_passed": 2}, {"top_eV": 1.21, "neighbours_at_the_top_Å": "Se 2.52, Se 2.53, Se 2.56, Ge 2.61, Ge 2.90", "next_site_eV": 1.05, "neighbours_there_Å": "Ge 2.42, Se 2.52, Se 2.57, Se 2.62, Ge 2.64", "guest_moves_Å": 1.3, "film's_largest_move_Å": 0.9}, {"top_eV": 1.7, "neighbours_at_the_top_Å": "Ge 2.52, Ge 2.53, Se 2.55, Se 2.86", "next_site_eV": 1.1, "neighbours_there_Å": "Se 2.51, Se 2.54, Se 2.70, Se 2.71, Se 2.88, Se 3.04", "guest_moves_Å": 4.8, "film's_largest_move_Å": 1.5, "lesser_sites_passed": 3}], "film's_bonds_changed_at_the_end": {"broken": {"Ge–Se": 3, "Ge–Ge": 1}, "made": {"Ge–Se": 4}}, "lasting_change_in_the_film_eV": -0.3}}}, "doubts": ["Some of these results are doubtful; see the notes after them."], "notes_on_the_results": {"doubts": ["At the highest top in cell 1, in r²SCAN, r²SCAN+rVV10, PBEsol, HSE06 and DD-PBE0, a hole lies in the film, or in a new bond between its anions.", "At the highest top in cell 1, the state in r²SCAN, r²SCAN+rVV10, PBEsol, HSE06 and DD-PBE0 has a moment of about 5 μB, but the structure was found with 3.", "At the highest top in cell 1, the program questions the state or energy in HSE06 and DD-PBE0 (gap_may_close).", "At the highest top in cell 2, the state in r²SCAN, r²SCAN+rVV10, PBEsol, HSE06 and DD-PBE0 has a moment of about 5 μB, but the structure was found with 3.", "At the highest top in cell 2, the program questions the state or energy in HSE06 and DD-PBE0 (gap_may_close)."]}, "run_times": ["further relaxations at one charge, in r²SCAN at the searches' cutoff, in our DFT code, 2 runs (105 atoms): 237 to 314 s each on one H100.", "a stretch of the search for hops, in r²SCAN at the searches' cutoff, in our DFT code, 2 runs (105 atoms): 1,646 to 2,715 s each on one H100.", "single points in r²SCAN, with the search for lower states, in our DFT code, 8 runs (104 to 105 atoms): 312 to 2,571 s each on 8 vCPUs (AMD EPYC 9755).", "single points in r²SCAN, then r²SCAN+rVV10, then PBEsol, with the search for lower states, in our DFT code, 6 runs (105 atoms): 588 to 780 s each on 8 vCPUs (AMD EPYC 9755).", "single points in HSE06, then DD-PBE0, with the search for lower states, in our DFT code, 6 runs (105 atoms): 43 to 58 s each on one H100.", "relaxations of the film with the guest taken out, in r²SCAN at the searches' cutoff, in our DFT code, 2 runs (104 atoms): 824 to 877 s each on 4 vCPUs (AMD EPYC 9755)."]}